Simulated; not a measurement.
{"title": "Diffusion of Pd through β-Ta, as an interstitial", "series": ["Guests in β-Ta, between the sites", "Pd in elemental metals, between the sites"], "method": "Plane-wave PAW DFT in our DFT code, in a neutral periodic cell of the ideal crystal, of fixed size, at 0 K, with no zero-point energy or spin–orbit coupling. The learned potential PET-OMat-S 1.0 proposed starting structures, and gives none of the values. r²SCAN relaxed them with quicker settings: a 2×2×2 k-mesh, a smearing of 0.2 eV, coarser grids, larger cores for a host's late metals, and plane waves that fade out around 390 eV. r²SCAN's energies are single points at those structures, on a 5×5×5 mesh (interpolated from a coarser one) with that cutoff at 390 eV and a search for lower electronic and magnetic states, and are extrapolated from a smearing of 0.1 eV to none. PBEsol, RPBE and optB86b-vdW gave single points on the coarse mesh, with spin only where r²SCAN has moments and with those structures stretched to each one's own lattice, and take r²SCAN's correction for the mesh. As a second code, VASP repeated r²SCAN's single points on the coarse mesh, at 600 eV and with its own PAW datasets, and takes the same correction. It's left out where its run seems to have lost the guest's moment, or didn't converge. Tantalum has 13 valence electrons.", "search": "The potential found 17 forms and tried 65 paths between them. r²SCAN then made 22 relaxations, screened the saddles that could matter by single points, and made 14 climbing-image elastic bands, from bent starts. No saddle's vibrations were calculated. The search lets the guest push out a host atom that stays near, but adds no other defect to the ideal crystal. This is diffusion through the perfect lattice, while in a real film grain boundaries are often much faster.", "definitions": "The migration barrier is the highest saddle of the lowest path found on which the guest can travel without end, over the defect's lowest form. The highest saddle over the guest's own element is the solution energy plus the barrier. The guest comes from face-centred cubic Pd. A relaxation volume is by how much the defect would swell the crystal at a fixed shape (which the bulk modulus also assumes), and directions are on the conventional cell's three axes.", "known_errors": "Against measurements, the main method's activation energies, by the lower of both routes, were 24% off on average (0.28 eV, and at worst 56% too low, for Ni in Zr) for 5 fast diffusers in Ti and Zr. Differences between guests in one host were off by 0.26 eV, which is 26% of their mean size, and 6 of the 6 over 0.3 eV had the right sign. That misses our mark for the values. The barrier wasn't checked apart from the other terms. In tests, a final mesh 1.6 times as dense moved 9 barriers by 0.01 eV on average (0.4% of their size, and 0.03 eV at most), and 21 vacancies' formation energies by 0.03 eV on average (1.4% of their size, and 0.13 eV at most). Cells of twice the size moved 14 barriers by 0.09 eV on average (3.0% of their size, and 0.39 eV at most), and 12 vacancies' formation energies by 0.07 eV on average (2.3% of their size, and 0.29 eV at most). VASP in our DFT code's place moved 7 barriers by 0.01 eV on average (0.3% of their size, and 0.02 eV at most), and 4 vacancies' formation energies by 0.01 eV on average (0.3% of their size, and 0.02 eV at most). The search can miss a lower path or form. Of 53 routes that a test searched again, twice as hard and with other potentials, 4 ended with a saddle or a resting form over 0.1 eV lower, and 2 with one that much higher, by up to 23% of the barrier. ", "host": {"name": "β-Ta", "structure": "σ type (the β phase)", "space_group": "P4_2/mnm (136)", "r²SCAN lattice constants, Å": [10.209, 10.209, 5.304], "r²SCAN bulk modulus, GPa": 203, "supercell": "120 sites, at least 14.44 Å from their images"}, "values": {"migration barrier, eV": {"r²SCAN": 1.23, "PBEsol": 1.1, "RPBE": 1.11, "optB86b-vdW": 1.08, "r²SCAN in VASP": 1.24}, "solution energy, eV": {"r²SCAN": 2.51, "PBEsol": 2.45, "RPBE": 2.44, "optB86b-vdW": 2.41, "r²SCAN in VASP": 2.47}, "highest saddle over the guest's own element, eV": {"r²SCAN": 3.74, "PBEsol": 3.55, "RPBE": 3.55, "optB86b-vdW": 3.5, "r²SCAN in VASP": 3.71}, "highest saddle over the guest on a host's site, eV": {"r²SCAN": 4.57, "PBEsol": 4.49, "RPBE": 4.32, "optB86b-vdW": 4.38, "r²SCAN in VASP": 4.52}, "directions": "That barrier is for travel in all three dimensions.", "agreement": "r²SCAN, PBEsol, RPBE and optB86b-vdW put the migration barrier from 1.08 to 1.23 eV, a spread of 12% of r²SCAN's value."}, "rates": {"about": "Each is log₁₀ of a rate in s⁻¹, as ν exp(−E/kT) with that functional's energy. ν is 1.8 THz, the frequency in a sine-shaped well of the limiting hop's r²SCAN height, length and mass. That leaves out the entropy and the number of equivalent hops, which can add two or more decades, and an error of 0.1 eV is 0.75 decades at 400 °C.", "one interstitial's passages over the highest saddle": {"100 °C": {"r²SCAN": -4.4, "PBEsol": -2.6, "RPBE": -2.7, "optB86b-vdW": -2.4}, "400 °C": {"r²SCAN": 3.0, "PBEsol": 4.0, "RPBE": 4.0, "optB86b-vdW": 4.1}, "800 °C": {"r²SCAN": 6.5, "PBEsol": 7.1, "RPBE": 7.1, "optB86b-vdW": 7.2}}}, "the lowest form, in r²SCAN": {"form": "The guest lies off the sites, 1.91 Å from the nearest.", "guest's nearest atoms' distances, Å": {"Ta": [2.41, 2.41, 2.47, 2.47, 2.91, 2.94]}, "guest's Bader charge, e": -1.43, "guest's Bader volume, Å³": 19.1, "guest's moment, μB": 0.0, "relaxation volume, Å³": 19.6, "atoms around the guest (x y z from it, Å)": "Ta -2.40 0.27 0.02; Ta 0.27 -2.40 0.02; Ta 1.39 1.39 1.50; Ta 1.40 1.40 -1.49; Ta -0.87 -0.87 -2.64; Ta -0.87 -0.87 2.67; Ta -1.22 2.93 0.01; Ta 2.93 -1.22 0.01; Ta -1.52 1.77 -2.61; Ta 1.77 -1.52 -2.61"}, "the highest saddle, in r²SCAN": {"on a hop in which": "the guest moves 3.19 Å and an atom of Ta moves 1.86 Å", "guest's nearest atoms' distances, Å": {"Ta": [2.33, 2.48, 2.49, 2.51, 2.56, 2.97, 3.01]}, "guest's Bader charge, e": -1.5, "guest's Bader volume, Å³": 18.7, "guest's moment, μB": 0.0, "relaxation volume, Å³": 22.2, "atoms around the guest (x y z from it, Å)": "Ta -2.07 1.05 -0.11; Ta 1.50 1.26 -1.51; Ta -0.43 -2.01 1.41; Ta 1.93 0.17 1.60; Ta 0.77 -1.81 -1.65; Ta -1.32 0.68 2.58; Ta -1.24 0.64 -2.67; Ta 0.89 2.83 1.30; Ta -2.06 -2.26 -1.38"}, "path": {"about": "Energies here are r²SCAN's with the quicker settings, over form A, which is the lowest with the final ones. These hops can be repeated without end, and each round advances the guest by 5.3 Å along [0 0 1] on average.", "forms": {"A": {"energy, eV": 0.0, "form": "The guest lies off the sites, 1.91 Å from the nearest."}, "B": {"energy, eV": 0.79, "form": "The guest is on a site of Ta, 0.62 Å from its centre. Empty or shared site: Ta (3.5 Å from the guest). An atom of Ta (2.5 Å from the guest) lies off the sites, 2.41 Å from an atom of Ta. An atom of Ta (4.1 Å from the guest) lies off the sites, 2.41 Å from an atom of Ta."}, "C": {"energy, eV": 0.04, "form": "The guest lies off the sites, 1.8 Å from the nearest."}}, "hops": [{"from": "A", "to": "B", "in which": "the guest moves 3.02 Å and an atom of Ta moves 1.9 Å", "top, eV": 1.09}, {"from": "B", "to": "C", "in which": "the guest moves 3.19 Å and an atom of Ta moves 1.86 Å", "top, eV": 1.23}, {"from": "C", "to": "B", "in which": "the guest moves 3.19 Å and an atom of Ta moves 1.86 Å", "top, eV": 1.23}, {"from": "B", "to": "A", "in which": "the guest moves 3.02 Å and an atom of Ta moves 1.9 Å", "top, eV": 1.09}]}, "run_times": ["r²SCAN relaxation of the perfect supercell, in our DFT code (120 atoms): 214 s on 16 vCPUs (AMD EPYC).", "r²SCAN single points at the full cutoff, on the fine mesh with a search for lower electronic states, and on the coarse mesh, in our DFT code (120 atoms): 1,332 s on 16 vCPUs (Intel Xeon).", "single points in PBEsol, RPBE, optB86b-vdW, in our DFT code (120 atoms): 271 s on 8 vCPUs (AMD EPYC).", "relaxations of a reference crystal or molecule in each functional, in our DFT code, 6 runs (1 to 30 atoms): 5 to 141 s each on 8 vCPUs (AMD EPYC, Intel Xeon).", "a search for forms and paths with the learned potential PET-OMat-S 1.0, which only proposes structures (121 atoms): 1,205 s on 8 vCPUs (Intel Xeon).", "a stretch of the search for the lowest path, which is many r²SCAN relaxations and elastic bands, in our DFT code (121 atoms): 750 s on one H100.", "r²SCAN single points at the full cutoff, on the fine mesh with a search for lower electronic states, and on the coarse mesh, in our DFT code, 7 runs (121 atoms): 40 to 47 s each on one H100.", "single points in PBEsol, RPBE, optB86b-vdW, in our DFT code (121 atoms): 60 s on one H100."]}